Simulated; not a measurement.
{"formula": "BN", "crystal": "cubic BN", "space_group": "F-43m", "property": "how much a point defect lowers the lattice thermal conductivity", "of": {"defect": "H on N's site", "site": "4c (0.25, 0.25, 0.25)", "charge": 1, "unpaired_electrons": 1, "guest's_distance_from_that_site_in_r²SCAN_Å": 0.49, "masses_amu": {"H": 1.0, "N": 14.0}, "1e20_per_cm3_as_percent_of_the_atoms": 0.059}, "series": ["Defects on N's site in cubic BN, at a charge of +1, as scatterers of heat", "H on N's site in cubic BN, at each charge, as a scatterer of heat", "H on N's site in different crystals, at a charge of +1, as a scatterer of heat"], "method": {"programs": "VASP 6.6.1 for the forces, phono3py 4.13 for three-phonon scattering and the Boltzmann equation, FourPhonon 1.3 for four-phonon scattering, and our own scripts for the sum over the three lowest branches, isotope scattering (by Tamura's formula), relaxations, force constants and T-matrix", "steps": ["The defect's spin and starting structure were taken from a separate search of ours in VASP, among several structures. By that search's energies in r²SCAN, set against HSE06's band edges, this is its stable charge for Fermi levels from 3.18 to 3.6 eV above the valence-band top, in a gap of 5.79 eV.", "It was relaxed in r²SCAN in supercells of 64 and 216 sites, and from r²SCAN's structure in HSE06 and in PBEsol in 64, each at that method's own lattice constants, in a uniform background charge, with its spin held. Since one k-point can distort a defect in the small supercell, r²SCAN relaxed it there with 4 symmetric ones, and the force that one alone then leaves was taken out of the other two methods' relaxations. Its distances and stretching constants are given for the large supercell in r²SCAN, and for the small one in the other two. ", "In each of those, force constants were calculated for the guest and its first neighbours, and for any far-moved or spin-bearing atoms and their neighbours, by moves of ±0.02 Å, with symmetry used for equivalent atoms. In r²SCAN's small supercell that was done for the nearest 17 atoms, out to about the second neighbours, and every method takes the outer ones' part from there. HSE06 and PBEsol take the change from the small supercell to the large one from r²SCAN. Further out, to about 7 Å, the change in the force constants comes from the defect's strain and the pure crystal's third-order constants.", "Each phonon's rate of scattering is the T-matrix's, which holds to all orders for one defect in an endless crystal (after Mingo and others, 2010). It's averaged over the defect's orientations, multiplied by the concentration, and added to the phonon's other rates. A rate that is given for a frequency is a weighted mean over the phonons within about 12% of it, each scaled to it as the fourth power (or within about 20% and as the square, for the pure crystal's). So near a sharp resonance it can be far from the rate at that very frequency. Mass and bonds interfere, so their separate parts don't add up to the whole. A resonance here is a frequency at which one scattering channel's phase shift rises through an odd multiple of π/2, where that channel scatters as strongly as it can. It may be sharp or very broad, and is counted only if the shift goes on by at least 0.1π before it falls back. The shifts are found with the crystal's spectrum smoothed over about 0.2% of its highest frequency, so a resonance that needs a sharper feature of that spectrum, such as a flat band's edge, isn't counted. In 200 tests on coarser grids of frequencies and wavevectors, 96% gave the same result within 3%. In the others the lowest resonance moved by up to 60%, or was found on only one grid.", "The pure crystal was relaxed in each method, at 0 K and with no thermal expansion. HSE06's was relaxed in r²SCAN with the hybrid's change in the forces and stress added, as found in a supercell of 64 atoms.", "Its harmonic force constants come from moving each atom by ±0.02 Å, in r²SCAN in a supercell of 216 atoms. HSE06's and PBEsol's are those, plus the method's own difference from r²SCAN in 64 atoms. Each supercell has one k-point, away from Γ, and a cutoff of 420 eV. The dipoles' long-range part has VASP's Born charges in PBEsol, and the electronic permittivity in r²SCAN from our DFT code. It's multiplied by 0.97 in HSE06 and 0.83 in PBEsol, as fitted to their distant force constants.", "Its third- and fourth-order constants were fitted to the forces in small, randomly shaken supercells, in r²SCAN and in PBEsol. HSE06 has no fit of its own. It takes r²SCAN's, with the third order multiplied by 1.06, the ratio of the two methods' cubic forces in one shaken supercell.", "The conductivity is the lattice's alone, with three-phonon, four-phonon and natural isotope scattering, and is a mean over directions unless one is named. Relaxation times were summed over a mesh of 29,791 wavevectors, except in the three lowest branches, which our own script summed over 6,000 distinct ones that crowd towards Γ. There the three- and four-phonon rates are interpolated, with the three-phonon ones near Γ calculated on meshes two and four times as fine. For longer waves than were calculated, both are taken to fall as the square of the frequency. What the full solution of the Boltzmann equation adds to the relaxation times' result was taken from a mesh of 9,261 wavevectors, and the tunnelling between branches was added."], "known_error": "This method missed our pass mark against measurements at 300 K. For 11 impurities that give few free carriers, r²SCAN's added thermal resistivity is typically off by a factor of 1.6, either way, where the mark was 1.5. The worst three are off by 2.5 to 3, and the conductivity itself typically by 22%. Of 21 pairs of their samples that differ clearly, 15 are in the right order. A twelfth impurity gave no result. It's much worse for dopants that give free carriers. For five in Si, 3C-SiC and GaN, the measured added resistivity is typically four times r²SCAN's, and can be far more, probably because the carriers' own scattering is left out. So these values aren't those of a crystal with that many free carriers. The change in the force constants is cut off beyond the nearest atoms, in every method alike. Against r²SCAN's own forces for a frozen sound wave, on ten dopants, that put the bonds' part of the scattering off by about 10% in the middle of the acoustic band, and by a typical factor of 1.5 (2.7 at worst) at the lowest frequencies tested, either way. Against published calculations of 12 defects, r²SCAN's added resistivity is within 40% for nine. For three shallow dopants it's about two to four times smaller than theirs, which we haven't explained."}, "results": {"r²SCAN": {"mean_conductivity_at_300_K_without_free_carriers_W_per_m_K": {"pure": 788, "1e17 per cm³": 783, "1e18 per cm³": 744, "1e19 per cm³": 565, "1e20 per cm³": 250, "1e21 per cm³": 75.2}, "defects_per_cm3_that_lower_it_by": {"a tenth": 2.1e+18, "half": 3.4e+19}, "with_1e20_defects_per_cm3": {"fall_at_300_K_percent": 68, "added_thermal_resistivity_at_300_K_m_K_per_kW": 2.7, "conductivity_at_300_K_with_part_of_the_scattering_W_per_m_K": {"the change of mass alone": 690, "the change of the bonds alone": 253}, "other_conductivities_W_per_m_K": {"at 200 K": {"pure": 1530, "with_defects": 387}, "at 400 K": {"pure": 588, "with_defects": 222}, "at 600 K": {"pure": 414, "with_defects": 196}, "with boundaries that limit free paths to 20 nm, at 300 K": {"pure": 67.5, "with_defects": 49.8}, "with boundaries that limit free paths to 100 nm, at 300 K": {"pure": 216, "with_defects": 104}, "with boundaries that limit free paths to 1000 nm, at 300 K": {"pure": 535, "with_defects": 164}}, "below_which_half_of_the_heat_is_carried_by_relaxation_times_at_300_K": {"frequency_THz": {"pure": 11}, "free_path_nm": {"pure": 270}}, "mean_scattering_rates_of_phonons_at_300_K_per_ns": {"3 THz": {"by_the_defects": 1.4, "by_their_mass_alone": 0.023, "by_their_bonds_alone": 2.0, "in_the_pure_crystal": 5.4}, "4 THz": {"by_the_defects": 5.0, "by_their_mass_alone": 0.071, "by_their_bonds_alone": 13, "in_the_pure_crystal": 9.0}, "6 THz": {"by_the_defects": 43, "by_their_mass_alone": 0.35, "by_their_bonds_alone": 370, "in_the_pure_crystal": 19}, "8 THz": {"by_the_defects": 250, "by_their_mass_alone": 1.0, "by_their_bonds_alone": 48, "in_the_pure_crystal": 27}, "12 THz": {"by_the_defects": 240, "by_their_mass_alone": 4.6, "by_their_bonds_alone": 230, "in_the_pure_crystal": 39}, "16 THz": {"by_the_defects": 180, "by_their_mass_alone": 16, "by_their_bonds_alone": 150, "in_the_pure_crystal": 69}}}, "lowest_resonance": {"frequency_THz": 9.2}, "the_guest's_neighbours": [{"to": "1 B", "distance_Å": 1.22, "stretching_constant_eV_per_Å2": 12.1}, {"to": "2 B", "distance_Å": 1.97, "stretching_constant_eV_per_Å2": -0.4}, {"to": "1 B", "distance_Å": 1.98, "stretching_constant_eV_per_Å2": -0.3}], "N's_neighbours_in_the_pure_crystal": [{"to": "4 B", "distance_Å": 1.56, "stretching_constant_eV_per_Å2": 9.3}], "principal_stiffnesses_against_moving_that_atom_alone_eV_per_Å2": {"H": [4.0, 4.2, 16.6], "N in the pure crystal": [38.5, 38.5, 38.5]}}, "HSE06": {"mean_conductivity_at_300_K_without_free_carriers_W_per_m_K": {"pure": 879, "1e17 per cm³": 873, "1e18 per cm³": 831, "1e19 per cm³": 628, "1e20 per cm³": 281, "1e21 per cm³": 88.2}, "defects_per_cm3_that_lower_it_by": {"a tenth": 2.1e+18, "half": 3.4e+19}, "with_1e20_defects_per_cm3": {"fall_at_300_K_percent": 68, "added_thermal_resistivity_at_300_K_m_K_per_kW": 2.4, "conductivity_at_300_K_with_part_of_the_scattering_W_per_m_K": {"the change of mass alone": 764, "the change of the bonds alone": 280}, "other_conductivities_W_per_m_K": {"at 200 K": {"pure": 1720, "with_defects": 451}, "at 400 K": {"pure": 651, "with_defects": 244}, "at 600 K": {"pure": 460, "with_defects": 215}, "with boundaries that limit free paths to 20 nm, at 300 K": {"pure": 69.4, "with_defects": 51.4}, "with boundaries that limit free paths to 100 nm, at 300 K": {"pure": 226, "with_defects": 109}, "with boundaries that limit free paths to 1000 nm, at 300 K": {"pure": 579, "with_defects": 177}}, "below_which_half_of_the_heat_is_carried_by_relaxation_times_at_300_K": {"frequency_THz": {"pure": 11}, "free_path_nm": {"pure": 310}}, "mean_scattering_rates_of_phonons_at_300_K_per_ns": {"3 THz": {"by_the_defects": 1.1, "by_their_mass_alone": 0.022, "by_their_bonds_alone": 1.6, "in_the_pure_crystal": 4.7}, "4 THz": {"by_the_defects": 4.0, "by_their_mass_alone": 0.068, "by_their_bonds_alone": 9.7, "in_the_pure_crystal": 8.4}, "6 THz": {"by_the_defects": 33, "by_their_mass_alone": 0.33, "by_their_bonds_alone": 410, "in_the_pure_crystal": 16}, "8 THz": {"by_the_defects": 180, "by_their_mass_alone": 1.0, "by_their_bonds_alone": 47, "in_the_pure_crystal": 23}, "12 THz": {"by_the_defects": 270, "by_their_mass_alone": 4.4, "by_their_bonds_alone": 220, "in_the_pure_crystal": 35}, "16 THz": {"by_the_defects": 180, "by_their_mass_alone": 16, "by_their_bonds_alone": 160, "in_the_pure_crystal": 65}}}, "lowest_resonance": {"frequency_THz": 9.3}, "the_guest's_neighbours": [{"to": "1 B", "distance_Å": 1.22}, {"to": "1 B", "distance_Å": 1.93}, {"to": "2 B", "distance_Å": 1.96}], "N's_neighbours_in_the_pure_crystal": [{"to": "4 B", "distance_Å": 1.56, "stretching_constant_eV_per_Å2": 10.5}], "principal_stiffnesses_against_moving_that_atom_alone_eV_per_Å2": {"H": [4.1, 4.2, 16.8], "N in the pure crystal": [40.2, 40.2, 40.2]}}, "PBEsol": {"mean_conductivity_at_300_K_without_free_carriers_W_per_m_K": {"pure": 844, "1e17 per cm³": 840, "1e18 per cm³": 809, "1e19 per cm³": 630, "1e20 per cm³": 287, "1e21 per cm³": 91.8}, "defects_per_cm3_that_lower_it_by": {"a tenth": 2.8e+18, "half": 4e+19}, "with_1e20_defects_per_cm3": {"fall_at_300_K_percent": 66, "added_thermal_resistivity_at_300_K_m_K_per_kW": 2.3, "conductivity_at_300_K_with_part_of_the_scattering_W_per_m_K": {"the change of mass alone": 730, "the change of the bonds alone": 292}, "other_conductivities_W_per_m_K": {"at 200 K": {"pure": 1640, "with_defects": 471}, "at 400 K": {"pure": 626, "with_defects": 245}, "at 600 K": {"pure": 436, "with_defects": 210}, "with boundaries that limit free paths to 20 nm, at 300 K": {"pure": 69.5, "with_defects": 51.5}, "with boundaries that limit free paths to 100 nm, at 300 K": {"pure": 225, "with_defects": 110}, "with boundaries that limit free paths to 1000 nm, at 300 K": {"pure": 566, "with_defects": 181}}, "below_which_half_of_the_heat_is_carried_by_relaxation_times_at_300_K": {"frequency_THz": {"pure": 11}, "free_path_nm": {"pure": 290}}, "mean_scattering_rates_of_phonons_at_300_K_per_ns": {"3 THz": {"by_the_defects": 0.91, "by_their_mass_alone": 0.024, "by_their_bonds_alone": 1.3, "in_the_pure_crystal": 5.2}, "4 THz": {"by_the_defects": 3.2, "by_their_mass_alone": 0.075, "by_their_bonds_alone": 7.4, "in_the_pure_crystal": 9.2}, "6 THz": {"by_the_defects": 21, "by_their_mass_alone": 0.36, "by_their_bonds_alone": 410, "in_the_pure_crystal": 17}, "8 THz": {"by_the_defects": 97, "by_their_mass_alone": 1.1, "by_their_bonds_alone": 35, "in_the_pure_crystal": 23}, "12 THz": {"by_the_defects": 270, "by_their_mass_alone": 4.9, "by_their_bonds_alone": 200, "in_the_pure_crystal": 37}, "16 THz": {"by_the_defects": 180, "by_their_mass_alone": 18, "by_their_bonds_alone": 160, "in_the_pure_crystal": 69}}}, "lowest_resonance": {"frequency_THz": 23}, "the_guest's_neighbours": [{"to": "1 B", "distance_Å": 1.25}, {"to": "3 B", "distance_Å": 1.94}], "N's_neighbours_in_the_pure_crystal": [{"to": "4 B", "distance_Å": 1.56, "stretching_constant_eV_per_Å2": 10.0}], "principal_stiffnesses_against_moving_that_atom_alone_eV_per_Å2": {"H": [3.5, 3.8, 14.8], "N in the pure crystal": [37.6, 37.6, 37.6]}}}, "agreement": "At 300 K, 1e20 of these defects per cm³ lower the mean conductivity by 68% in r²SCAN, 68% in HSE06 and 66% in PBEsol. So the methods agree closely on the added resistivity, whose largest value is 1.19 times the smallest. Beside that of the N that it replaces, the guest's mean stiffness is 79% lower in r²SCAN, 79% lower in HSE06 and 80% lower in PBEsol. In every method the change of the bonds alone scatters more than that of mass. The lowest resonance is at 9.2 THz in r²SCAN, 9.3 THz in HSE06 and 23 THz in PBEsol.", "structure": {"host": {"cell_in_Å": {"r²SCAN": {"a": 3.613}, "HSE06": {"a": 3.597}, "PBEsol": {"a": 3.607}}, "sites_in_r²SCAN": [["B", "4a", 0.0, 0.0, 0.0], ["N", "4c", 0.25, 0.25, 0.25]], "starting_structure": "a measured one from the Crystallography Open Database"}, "the_guest's_place_in_r²SCAN_as_fractions_of_the_cell": [0.326, 0.17, 0.33], "nearby_atoms_in_r²SCAN_in_Å_from_the_guest_with_x_along_a_and_y_in_the_plane_of_a_and_b": [["H", 0.0, 0.0, 0.0], ["B", 0.71, -0.7, 0.7], ["B", -1.29, -0.69, -1.31], ["B", -1.29, 1.31, 0.69], ["B", 0.7, 1.31, -1.31], ["N", -0.26, -1.55, 1.55], ["N", 1.56, 0.27, 1.55], ["N", 1.56, -1.54, -0.27], ["N", -2.06, -1.5, -0.29], ["N", -2.06, 0.29, 1.5], ["N", 1.51, 2.08, -0.29], ["N", -0.28, -1.5, -2.08], ["N", 1.51, 0.29, -2.08], ["N", -0.28, 2.08, 1.5], ["B", -1.16, -2.43, 0.62], ["B", -1.16, -0.62, 2.43], ["B", 0.64, -2.42, -1.17], ["B", 0.64, 1.17, 2.43], ["B", 2.44, 1.17, 0.62], ["B", 2.44, -0.62, -1.17]]}, "notes": {"on all the methods": ["These values are for this defect alone, spread at random, with no clusters or precipitates. The higher concentrations may be far more than the crystal can dissolve.", "A charged defect comes with free carriers or with other defects that balance its charge, and their own scattering is left out, as is any heat that carriers conduct. For a shallow dopant, the free carriers can scatter more than the dopant does.", "The charge's pull on the ions is included only within the supercell. In 16 tests in r²SCAN, carrying it on to 11 Å by Coulomb's law typically raised the added resistivity by about 10% (from −4 to +21%), so it's probably a little low here, unless other charges screen that pull. The rates at the lowest frequencies typically rose by half, and at most nearly threefold, while some others fell. In 56 more tests it moved the lowest resonance by over 10% in about a tenth, and at most by a factor of two.", "Scattering by the defect's spin, or by its hopping between equivalent distortions, is left out.", "Spin–orbit coupling is left out.", "In r²SCAN, the added resistivity at 1e20 per cm³ changes by 2% without the finest mesh of wavevectors, by relaxation times, and by 1.5% if the second neighbours' own force constants come from the strain alone.", "In the small supercell, one k-point leaves a force of up to 0.19 eV/Å in r²SCAN on the structure that was relaxed with several. So the defect feels its periodic images strongly there, and the other methods' differences from r²SCAN are less sure.", "The pure crystal's own force constants and scattering rates were calculated once beforehand, in 86 core-hours, which the runs below leave out.", "VASP prints its BRMIX warning once in a charged cell's first, rough run, since that starts from neutral atoms' density. That one is harmless."]}, "run_times": ["r²SCAN relaxation in VASP, 2 runs (64 to 216 atoms): 431 to 1,546 s each on 32 vCPUs (AMD EPYC, Intel Xeon).", "r²SCAN relaxation in VASP (64 atoms): 41 s on 16 vCPUs (AMD EPYC).", "r²SCAN force constants in VASP (64 atoms): 2,314 s on 16 vCPUs (AMD EPYC).", "the change in the force constants, and the supercell's stability, 4 runs: 2 s each on 4 vCPUs (AMD EPYC).", "r²SCAN force constants in VASP, 6 runs (216 atoms): 1,013 to 2,249 s each on 32 vCPUs (AMD EPYC, Intel Xeon).", "the T-matrix, and the Boltzmann equation in phono3py, 3 runs: 267 to 441 s each on 16 vCPUs (AMD EPYC, Intel Xeon).", "the scattering's phase shifts, for any resonances, 3 runs: 56 to 102 s each on 16 vCPUs (AMD EPYC).", "HSE06 relaxation in VASP (64 atoms): 421 s on 16 vCPUs (AMD EPYC).", "HSE06 single point, with the orbitals' phases, in VASP (64 atoms): 109 s on 16 vCPUs (Intel Xeon).", "HSE06 force constants in VASP (64 atoms): 2,806 s on 16 vCPUs (AMD EPYC).", "PBEsol relaxation in VASP (64 atoms): 131 s on 16 vCPUs (AMD EPYC).", "PBEsol force constants in VASP (64 atoms): 554 s on 16 vCPUs (Intel Xeon)."]}